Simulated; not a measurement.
{"formula": "Co7Sb2O12", "space_group": "C2", "property": "magnetic ground state among collinear orders", "method": {"name": "r²SCAN+U (U = 2.3 eV on Co)", "program": "dft", "known_error": "On oxides and halides with a U in our tests, it told rightly whether a magnet has a net moment or is an antiferromagnet in 158 of 184, missed measured ordered moments by 0.3 μB on average, and gave an order to 10 of 11 that really have none. Its competing phases and elements may have used any of our builds. Put on one zero, their energies agreed within 0.13 meV per atom in nine of ten, but about one magnetic run in fifty ended in another state."}, "notes": ["The moments are spins alone, and a site's is that within a sphere whose radius is about 0.4 of its atom's shortest bond.", "A label such as Co1 counts that element's sites, in the structure's order.", "The values with spin–orbit coupling rest on a further run, with no atom moved and the spins started along c. All the others leave it out.", "In our tests on oxides, the gap in r²SCAN with a U missed measured ones by 0.5 eV on average, and was about as often too wide as too narrow."], "caution": "Some of these results are doubtful; see the notes after them.", "values": {"magnetic_order": "ferrimagnetic", "kind_of_order_is_decided_in_this_method": true, "net_moment_μB_per_formula_unit": 3.0, "magnetisation_T": 0.15, "site_moments_μB": {"Co1": 2.58, "Co2": 2.56, "Co3": -2.52, "Co4": 2.56, "Co5": -2.46, "Co6": 2.56, "Co7": -2.46, "Co8": 2.58, "O1": 0.03, "O4": 0.1, "O8": 0.04, "O9": 0.07, "O12": 0.03}, "with_spin_orbit": {"sizes_of_spin_moments_μB": {"Co": {"from": 2.46, "to": 2.58}}, "net_spin_moment_μB_per_formula_unit": 3.0}, "without_it_on_the_same_k_points": {"sizes_of_spin_moments_μB": {"Co": {"from": 2.46, "to": 2.58}}, "net_spin_moment_μB_per_formula_unit": 3.0}, "list_of_orders": [{"order": "the ground state's order (spins opposed in none of the Co2–Co4 pairs at 2.94 Å, all of the Co2–Co5 pairs at 3.40 Å, all of the Co7–Co8 pairs at 3.43 Å and none of the Co6–Co8 pairs at 5.37 Å)", "energy_meV_per_magnetic_atom": -24}, {"order": "spins opposed in none of the Co2–Co4 pairs at 2.94 Å, all of the Co2–Co5 pairs at 3.40 Å, none of the Co7–Co8 pairs at 3.43 Å and all of the Co6–Co8 pairs at 5.37 Å", "energy_meV_per_magnetic_atom": -20}, {"order": "spins opposed in half of the Co2–Co4 pairs at 2.94 Å, all of the Co2–Co5 pairs at 3.40 Å, all of the Co7–Co8 pairs at 3.43 Å and all of the Co6–Co8 pairs at 5.37 Å", "energy_meV_per_magnetic_atom": -20}, {"order": "spins opposed in all of the Co2–Co4 pairs at 2.94 Å, none of the Co2–Co5 pairs at 3.40 Å, all of the Co7–Co8 pairs at 3.43 Å and all of the Co6–Co8 pairs at 5.37 Å", "energy_meV_per_magnetic_atom": -17.4}, {"order": "parallel spins", "energy_meV_per_magnetic_atom": 0}]}, "structure": {"cell": {"a": 10.448, "b": 6.099, "c": 15.001, "beta": 90.26}, "sites": [["Co", "2a", 0, 0, 0], ["Co", "2b", 0, 0.4791, 0.5], ["Co", "4c", 0.0042, 0.5038, 0.1302], ["Co", "4c", 0.0838, 0.2469, 0.339], ["Co", "4c", 0.1584, 0.0043, 0.5415], ["Co", "4c", 0.1618, 0.4924, 0.6614], ["Co", "4c", 0.1685, 0.9866, 0.8015], ["Co", "4c", 0.2495, 0.249, 0.9996], ["Sb", "4c", 0.0856, 0.741, 0.3387], ["Sb", "4c", 0.1701, 0.0031, 0.1656], ["O", "4c", 0.0075, 0.511, 0.2637], ["O", "4c", 0.0171, 0.9813, 0.2526], ["O", "4c", 0.0686, 0.7358, 0.5874], ["O", "4c", 0.0755, 0.2613, 0.587], ["O", "4c", 0.0891, 0.2277, 0.0903], ["O", "4c", 0.0923, 0.7752, 0.0891], ["O", "4c", 0.1627, 0.5064, 0.4107], ["O", "4c", 0.1655, 0.9813, 0.4067], ["O", "4c", 0.1676, 0.9981, 0.9287], ["O", "4c", 0.1775, 0.4969, 0.9105], ["O", "4c", 0.2381, 0.7629, 0.2517], ["O", "4c", 0.2436, 0.2188, 0.2503]], "relaxed_in": "r²SCAN+U (U = 2.3 eV on Co)", "starting_structure": "a calculated one from the Materials Project"}, "ground_state": {"method": "r²SCAN+U", "program": "dft", "energy_above_hull_meV_per_atom": 0}, "notes_on_the_results": {"notes": ["By their coarse meshes of k-points, the list's energies can be several meV off.", "Spins are parallel out to 3.08 Å, and opposed in all of the Co2–Co5 pairs at 3.39 Å and in all of the Co7–Co8 pairs at 3.42 Å.", "This is the lowest state found from 80 collinear starts. The list's distances and energies, per Co, are from rougher runs with fewer k-points, on the structure relaxed from parallel spins. With the two compared states relaxed and with the full k-points, this state lies 25 meV per Co below parallel spins. The list leaves out further states, from −19.9 up.", "The electrons with a U may settle in several states, and this is the lowest that a search found in this cell."]}}